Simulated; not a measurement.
{"film": "amorphous In–Ga–Zn oxide (In:Ga:Zn = 1:3:6)", "defect": "one added H", "method": "Plane-wave PAW DFT in VASP 6.6.1, with the potentials In_d, Ga_d_GW, Zn, O and H, at 450 eV, in a periodic amorphous cell of about 72 metal atoms, made self-consistent at the one k-point (¼, ¼, ¼). Each run begins with a rough one in PBEsol, which in a charged cell gives a BRMIX warning, as it starts from neutral atoms. Every run is a single point at a structure that r²SCAN relaxed in our DFT code, in a cell that a learned potential had quenched. A defect's structure is a minimum from a search about one site. It needn't be the lowest there, nor its charge the stable one. The cell has one defect for about 100 O, and a uniform background cancels any charge. Its O are matched to the perfect film's by the least movement, which also names any vacant site, and a distance from the defect is from the nearest of that site and its H. r²SCAN and LAK are meta-GGAs, and HSE06 is a screened hybrid. A shift is a core electron's binding energy, as XPS sees it, less its element's mean in the perfect cell. An initial-state shift has no hole, and is that of the depth of r²SCAN's 1s level, for the metals too. A shift with the hole comes from the cost in total energy of taking an electron from one atom's O 1s, In 3d, Ga 2p or Zn 2p shell and out of the cell, while the valence electrons relax, without spin, and the atoms and the other core electrons are held. That cost less the 1s level's depth is set against its mean over eight O, or two atoms of that metal, drawn at random from the perfect cell, and the difference is added to the initial-state shift. A defect's cell is aligned with the perfect one on the levels of the half of the atoms that lie furthest from the defect. The atoms described are any hydroxyl's O, the nearest metal to any H on metal and, where electrons are trapped, the nearby metal or pair of metals whose spheres gain most s electrons in r²SCAN. Beside an H, those must also match the metals that hold the electrons in our DFT code. If that leaves no O or no metal, the most changed one is added, which is that within 4 Å whose 1s level the defect moves most, up or down. In, Ga and Zn count as bonded to O within 2.65, 2.35 and 2.5 Å, and to H within 2.45, 2.2 and 2.25, and H to O within 1.3.", "film's_making": "The film is modelled by 8 cubic, periodic and stoichiometric cells of 154 atoms, with no surface and no hydrogen of their own. A learned potential cooled each from a melt, at 10 K/ps from 1,900 to 700 K, at no pressure. r²SCAN relaxed the cells to zero pressure, though a cube keeps a shear stress of about 1 GPa, and aged them: it put a vacancy (neutral, and +2) or a proton at each O, or a hydride beside each metal atom, relaxed, undid that and relaxed again, and kept any form that was over 0.04 eV lower with no O–O or metal–metal bond. A wider search can still find lower ones. A sputtered or ALD film isn't made so, and its structure may differ.", "known_errors": "An initial-state shift can have the wrong sign beside a defect: in our first 450 or so defects, r²SCAN's hole added 0.4 to 1.0 eV at a hydroxyl, and took 0.3 to 1.0 eV from a metal with trapped electrons, 0.2 ± 0.1 from a hydride's metal and 0.1 ± 0.2 from an O beside a vacancy. Beside a charged defect that was alone, with no free carriers, the shifts would be roughly 0.2 eV higher for each positive charge and lower for each negative one, which can be 100% of them, and that isn't added. The few drawn atoms leave the zero of the shifts with a hole unsure by about 0.04 eV, or 8% of a shift of 0.5 eV. In five defects' cells, a cutoff of 600 eV or four k-points moved r²SCAN's shifts by at most 0.01 eV, or 2% of their mean size. Between gases, such shifts were within about 5% of those of PySCF with all electrons, though each metal had only two or three gases. No larger cell was tried, and no second code has repeated a film.", "lab_check": "Against hydroxyls' measured O 1s shifts in eight crystalline hydroxides and oxyhydroxides, r²SCAN's were 14% (0.16 eV) off on average, mostly too small, which passes our bar of 25%. LAK's and HSE06's were 12% off. In amorphous InGaZnO₄, ZnGa₂O₄ and ZnAl₂O₄, seven separations of O 1s from a metal's line, less the same in that metal's own oxide, were 92% (0.23 eV) off in r²SCAN, which misses that bar, though the sources themselves scatter by 0.1 to 0.3 eV. The shifts of metal–metal bonds in GaSe and InSe had the right sign and were 33% too small, but are too few for a test. No shift at a vacancy or a hydride was checked.", "series": "XPS shifts: added H atoms in amorphous In–Ga–Zn oxide (In:Ga:Zn = 1:3:6)", "cell": {"name": "cell 1, site 88", "atoms_with_no_defect": "In7 Ga21 Zn42 O84", "side_Å": 12.53, "film's_density_g/cm³": 5.44}, "charge": "−1", "hydrogen_is": "H on metal", "atoms_within_4_Å_of_the_defect_or_described_below,_by_their_numbers_in_this_cell,_xyz_in_Å": "H 154: 0.00 0.00 0.00; Zn 65: 0.81 -1.08 -1.02; Zn 29: 0.82 0.65 1.34; O 108: -0.37 -0.33 2.49; O 92: -0.52 2.22 -1.17; Ga 15: -1.78 -0.99 1.60; O 126: -2.63 -0.23 0.13; O 91: 1.90 0.31 -1.84; Zn 46: -2.14 0.70 -1.49; O 150: 1.75 -2.36 0.25; O 117: -0.47 -2.37 -1.76; O 149: 2.76 0.46 1.17; Ga 26: 1.18 1.99 -1.98; O 101: 0.90 2.59 1.67; O 86: -1.56 -2.69 0.96; Zn 48: -2.30 -2.17 -0.99; Zn 53: -0.73 3.30 0.76; Zn 35: 3.49 0.78 -0.79; In 1: 0.23 -3.64 0.95; O 152: -2.58 -0.80 -2.67", "about_this_form": ["This form came from a search for H on metal, which usually isn't the lowest at this charge: in r²SCAN a hydroxyl beside a metal–metal bond is often lower."], "atoms": [{"line": "O 1s of atom 108", "is": "the most changed O within 4 Å", "neighbours_(and_how_many_O_each_metal_has)": "Ga at 1.79 Å (4 O), Zn at 1.89 Å (4 O), Zn at 1.92 Å (3 O)", "from_the_defect_Å": 2.54, "in_the_perfect_film": "Ga at 1.79 Å (4 O), Zn at 1.86 Å (4 O), Zn at 1.94 Å (4 O)", "moved_from_there_Å": 0.08, "initial-state_shift_in_r²SCAN_eV": -0.33, "of_which_the_change_from_the_perfect_film_eV": -0.39, "shift_with_the_hole_eV": {"r²SCAN": -0.2, "LAK": -0.19, "HSE06": -0.2}}, {"line": "Zn 2p of atom 65", "is": "the nearest metal to an H on metal", "neighbours": "O at 1.94, 1.97 and 2.04 Å; H at 1.69 Å; nearest metal Zn at 2.92 Å", "from_the_defect_Å": 1.69, "in_the_perfect_film": "O at 1.86, 1.91 and 2.01 Å; nearest metal Zn at 2.91 Å", "moved_from_there_Å": 0.5, "initial-state_shift_in_r²SCAN_eV": 0.25, "of_which_the_change_from_the_perfect_film_eV": -0.23, "shift_with_the_hole_eV": {"r²SCAN": -0.06, "LAK": -0.12, "HSE06": -0.1}}], "other_atoms_within_4_Å": {"columns": "the atom (and its neighbours), its distance from the defect in Å, its initial-state shift in r²SCAN, and the change in that from the perfect film, in eV", "rows": ["Zn 29 (3 O and 1 H, was 4 O) 1.70 0.19 -0.16", "O 92 (Ga2Zn2) 2.56 0.39 -0.10", "Ga 15 (4 O) 2.59 -0.24 -0.08", "O 126 (GaZn3) 2.65 -0.15 -0.14", "O 91 (GaZn2) 2.66 -0.47 -0.35", "Zn 46 (4 O) 2.70 0.36 0.00", "O 150 (In2Zn2) 2.95 -0.15 0.09", "O 117 (Zn4) 2.99 -0.34 -0.15", "O 149 (InGaZn2) 3.04 0.12 -0.20", "Ga 26 (4 O) 3.05 -0.10 -0.09", "O 101 (GaZn3) 3.21 -0.04 -0.07", "O 86 (InGaZn) 3.25 -0.25 -0.04", "Zn 48 (5 O) 3.32 -0.58 -0.01", "Zn 53 (5 O) 3.47 -0.02 0.03", "Zn 35 (5 O) 3.66 0.12 -0.13", "In 1 (5 O) 3.77 0.11 0.06", "O 152 (Zn4) 3.80 -0.43 -0.02"]}, "initial-state_shifts_in_r²SCAN_of_the_cell's_84_O": {"mean_change_from_the_perfect_film_of_the_10_within_4_Å_eV": -0.14, "greatest_eV": {"here": 0.96, "at_the_same_sites_in_the_perfect_film": 0.93}, "number_over_+0.8_eV": {"here": 1, "at_the_same_sites_in_the_perfect_film": 2}}, "rough_addition_to_the_shifts_beside_the_defect_if_it_were_alone,_with_no_background_or_free_carriers,_as_a_point_charge_in_the_film's_calculated_static_permittivity_eV": -0.23, "mean_seconds_for_one_hole_on_16_vCPUs,_with_the_last_two_starting_from_r²SCAN's_orbitals": {"the start in PBEsol": 220, "r²SCAN": 302, "LAK": 414, "HSE06": 2110}, "run_times": ["r²SCAN ground state, with core levels and field gradients, in VASP, 2 runs (154 to 155 atoms): 414 to 423 s each on 16 vCPUs (AMD EPYC, Intel Xeon).", "single points with a core hole in r²SCAN, then LAK, then HSE06, in VASP, 2 runs (155 atoms): 2,513 to 3,584 s each on 16 vCPUs (AMD EPYC, Intel Xeon).", "LAK ground state, with core levels and field gradients, in VASP (155 atoms): 533 s on 16 vCPUs (AMD EPYC).", "HSE06 ground state, with core levels and field gradients, in VASP (155 atoms): 2,264 s on 16 vCPUs (Intel Xeon)."]}